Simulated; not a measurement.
{"formula": "Lu5GaS9", "space_group": "P-1", "property": "self-trapping of a carrier as a small polaron", "of": {"carrier": "electron"}, "method": {"name": "r²SCAN supercell at one k-point, searched from several distortions in PBEsol, with the carrier's self-interaction avoided by taking its energy from an orbital of the distorted, neutral cell and its forces from a run with a twentieth of it", "program": "VASP 6.6.1, with our DFT code for the permittivities", "known_error": "In 34 cases in oxides and halides, of which only three were free holes, it agreed with measurement on whether a carrier traps itself."}, "notes": ["Only a few of the crystal's bonds and sites were distorted, so a trap elsewhere isn't ruled out.", "The remaining notes are on the crystal's structure and ground state.", "The gap in r²SCAN is typically 20 to 30% too narrow, by our tests."], "caution": "Some of these results are doubtful; see the notes after them.", "structure": {"cell": {"a": 7.745, "b": 10.045, "c": 10.147, "alpha": 106.29, "beta": 100.27, "gamma": 101.86}, "sites": [["Lu", "2i", 0.0358, 0.1891, 0.4565], ["Lu", "2i", 0.1375, 0.8537, 0.2227], ["Lu", "2i", 0.2486, 0.4896, 0.0101], ["Lu", "2i", 0.3097, 0.8218, 0.8782], ["Lu", "2i", 0.361, 0.1575, 0.7668], ["Ga", "2i", 0.3772, 0.5978, 0.4747], ["S", "2i", 0.0484, 0.6678, 0.9572], ["S", "2i", 0.0869, 0.9819, 0.8147], ["S", "2i", 0.1396, 0.3217, 0.7359], ["S", "2i", 0.1884, 0.6634, 0.6097], ["S", "2i", 0.2324, 0.0038, 0.4942], ["S", "2i", 0.3258, 0.3508, 0.3996], ["S", "2i", 0.3493, 0.6766, 0.2794], ["S", "2i", 0.418, 0.9923, 0.1545], ["S", "2i", 0.4801, 0.3338, 0.0393]], "relaxed_in": "r²SCAN", "starting_structure": "a measured one from the Crystallography Open Database"}, "values": {"trapping_energy_eV": 0.0}, "ground_state": {"method": "r²SCAN", "program": "our DFT code", "energy_above_hull_meV_per_atom": 0, "magnetic_order": "none"}, "notes_on_the_results": {"notes": ["The supercell has 60 atoms, and its images lie 11.4 Å apart. In that cell, at one mean-value k-point, away from Γ, VASP relaxed four starting distortions with PBEsol, in which none bound the electron, and then the likeliest of them with r²SCAN. In r²SCAN, at that k-point, the undistorted cell's lowest empty orbital is 86% on Lu and 10% on S, counting only what lies within spheres about the atoms, which would miss much of it if it is s-like.", "No self-trapped electron was found. From the likeliest starting structure it spread too far to count as localised in both functionals, even when the forces that it exerts on the atoms were artificially increased. So the trapping energy is given as 0. A large polaron, wider than the cell, isn't ruled out.", "A starting distortion around a single atom was calculated for Lu, and for no other element. A lower state may have been missed, since the starting structures covered three of the five sites of Lu."]}, "run_times": {"this_property": ["Our DFT code, r²SCAN single point (30 atoms, 12 k-points): 46 s on 4 vCPUs (Intel Xeon).", "Our DFT code, r²SCAN DFPT Γ-point phonons, permittivity and Born charges with their ground state (30 atoms, 36 k-points, further k-points of its own for the field's response): 5.4 min on 16 vCPUs (AMD EPYC)."]}}